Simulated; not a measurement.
{"formula": "SrTaF7", "space_group": "P2_1/m", "property": "surface energy and band edges", "of": {"face": "(1 0 -1)", "termination": "F, with 2 F at 0.76 Å beneath it as cut"}, "method": {"name": "r²SCAN on a slab, with HSE06 for the band edges that are marked so", "program": "dft", "known_error": "In our tests on ten faces, ionisation energies were on average 0.4 eV off in HSE06 and 0.8 in r²SCAN, and up to 1.1 and 1.7 too low (MgO), and seven faces' affinities 0.3 and 0.4 eV off on average, and up to 0.9 and 1.2; the surface energy is untested."}, "notes": ["The band edges are the crystal's own, and leave out the face's states in the gap.", "The cut isn't flat, but goes round some atoms.", "The cut breaks 13.9 Sr–F (2.57 to 2.60 Å) bonds per nm², for the two new faces together.", "The slab is bare and stoichiometric. A learned potential (PET-OMat) chose its cut and starting positions, from which r²SCAN relaxed it, with its middle held. A reconstruction may have been missed.", "The values leave out spin–orbit coupling.", "The remaining notes are on the crystal's structure and ground state.", "The gap of a halide in r²SCAN is typically 25 to 35% too narrow, by our tests."], "caution": "Some of these results are doubtful; see the notes after them.", "structure": {"cell": {"a": 4.875, "b": 7.218, "c": 6.718, "beta": 94.29}, "sites": [["Sr", "2e", 0.031, 0.25, 0.3169], ["Ta", "2e", 0.4644, 0.25, 0.7817], ["F", "2e", 0.1671, 0.25, 0.9542], ["F", "2e", 0.5837, 0.25, 0.5053], ["F", "2e", 0.649, 0.25, 0.0514], ["F", "4f", 0.1923, 0.0758, 0.6412], ["F", "4f", 0.3239, 0.5264, 0.2155]], "relaxed_in": "r²SCAN", "starting_structure": "a calculated one from the Materials Project", "slab": {"atoms": 90, "thickness_A": 20.4, "surface_cell": {"a": 7.22, "b": 8.0, "gamma": 90.0}}}, "values": {"surface_energy_J_per_m2": 0.37, "ionisation_energy_eV": 10.0, "electron_affinity_eV": 3.69, "ionisation_energy_hse06_eV": 11.19, "electron_affinity_hse06_eV": 3.3, "gap_at_face_eV": 5.88, "filled_surface_states_above_valence_top_eV": 0.43, "tensile_surface_stress_averaged_over_directions_N_per_m": 0.5, "outer_atoms_move_out_from_slab_middle_A": {"F": -0.19}}, "ground_state": {"method": "r²SCAN", "program": "dft", "energy_above_hull_meV_per_atom": 0, "magnetic_order": "none"}, "notes_on_the_results": {"notes": ["The gap is wider than any in our tests, so the band edges may be off by more than in those.", "Another cut of this face gives 0.39 J/m²."]}, "run_times": {"this_property": ["The learned potential PET-OMat, first guess at the structure, which DFT may not use (18 atoms): 15 s on 4 vCPUs (AMD EPYC).", "The learned potential PET-OMat, screening and relaxations of candidate slabs, 3 runs (at most 128 atoms): from 1.9 min (1 face) to 10 min (15 faces) on 16 vCPUs (AMD EPYC), summing to 15 min.", "r²SCAN relaxation in a fixed cell, 8 runs (cell with vacuum): from 21 s (36 atoms, 12 k-points, 7 steps) to 47 s (90 atoms, 9 k-points, 7 steps) on 16 vCPUs (AMD EPYC), summing to 4.1 min.", "r²SCAN single point, 8 runs (cell with vacuum): from 11 s (36 atoms, 15 k-points) to 29 s (90 atoms, 9 k-points) on 16 vCPUs (AMD EPYC), summing to 2.4 min.", "r²SCAN single point, 7 runs: from 12 s (18 atoms, 54 k-points) to 61 s (54 atoms, 4 k-points, cell with vacuum) on 4 vCPUs (AMD EPYC), summing to 3.6 min.", "r²SCAN single point with band energies, 4 runs (cell with vacuum): from 47 s (54 atoms, 15 k-points, bands at 22 k-points) to 62 s (90 atoms, 9 k-points, bands at 16 k-points) on 16 vCPUs (AMD EPYC), summing to 3.7 min.", "r²SCAN single point with band energies, 2 runs (18 atoms, bands at 1 k-point): 10 s (24 k-points) and 12 s (36 k-points) on 4 vCPUs (AMD EPYC).", "HSE06 single point with band energies (18 atoms, 24 k-points, bands at 2 k-points): 18 s on 16 vCPUs (AMD EPYC).", "HSE06 single point, 4 runs (cell with vacuum): from 3.2 min (36 atoms, 6 k-points) to 16 min (54 atoms, 4 k-points) on 16 vCPUs (AMD EPYC), summing to 38 min.", "Together these used 17 vCPU-hours.", "These runs were for 4 cuts of its faces together."]}}